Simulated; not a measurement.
{"formula": "LaYBi2", "space_group": "R-3m", "property": "band gap", "method": {"name": "HSE06, without phonons or spin–orbit coupling, but for the values that name the coupling", "program": "dft", "known_error": "In our tests HSE06 closed several narrow gaps, of up to 0.3 eV, and an optical one of 0.75 eV. A zero can also be false where the real crystal has a lower symmetry."}, "values": {"band_gap_eV": 0.0, "band_gap_with_spin_orbit_eV": 0.0}, "structure": {"cell": {"a": 4.573, "c": 22.327}, "sites": [["La", "3a", 0, 0, 0], ["Y", "3b", 0, 0, 0.5], ["Bi", "6c", 0, 0, 0.2458]], "relaxed_in": "r²SCAN+rVV10", "starting_structure": "a calculated one from the Alexandria database"}, "ground_state": {"method": "r²SCAN+rVV10", "program": "dft", "energy_above_hull_meV_per_atom": 5, "band_gap_eV": 0.0, "band_gap_with_spin_orbit_eV": 0.0, "magnetic_order": "none"}, "notes_on_the_results": {"notes": ["The valence and conduction bands overlap, by at least 0.67 eV.", "When HSE06 is made self-consistent with spin–orbit coupling, any gap is still under 0.05 eV.", "The remaining notes are on the crystal's structure and ground state.", "Spin–orbit coupling takes the ground state's density of states at the Fermi level from 0.11 to 0.16 per eV per atom."]}, "run_times": {"this_property": ["HSE06 single point (4 atoms, 108 k-points): 19 s on 16 vCPUs (AMD EPYC).", "HSE06+SOC single point (4 atoms, 108 k-points): 94 s on 16 vCPUs (AMD EPYC).", "Together these used 30 vCPU-minutes."]}}